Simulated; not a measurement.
{"film": "amorphous In–Zn oxide (In:Zn = 1:2)", "defect": "an oxygen vacancy", "method": "Plane-wave PAW DFT in VASP 6.6.1, with the potentials In_d, Ga_d_GW, Zn, O and H, at 450 eV, in a periodic amorphous cell of about 72 metal atoms, made self-consistent at the one k-point (¼, ¼, ¼). Each run begins with a rough one in PBEsol, which in a charged cell gives a BRMIX warning, as it starts from neutral atoms. Every run is a single point at a structure that r²SCAN relaxed in our DFT code, in a cell that a learned potential had quenched. A defect's structure is a minimum from a search about one site. It needn't be the lowest there, nor its charge the stable one. The cell has one defect for about 100 O, and a uniform background cancels any charge. Its O are matched to the perfect film's by the least movement, which also names any vacant site, and a distance from the defect is from the nearest of that site and its H. The O K edge is the absorption of X-rays by one O's 1s electron, in the dipole approximation, as the mean of three polarisations. The cell is made self-consistent, without spin, with a whole 1s electron or half of one taken from that O and from the cell, in the meta-GGA r²SCAN or LAK. With that density held, the empty levels are found at four special k-points. A line's energy is its level, plus the cost in total energy of the whole hole in the same functional, plus one constant for each method, which puts crystalline ZnO's highest peak at 537.6 eV, the median of seven published spectra, which span 1.1 eV. Lines are Gaussians, 1 eV wide at half height, and there are no vibrations or excitations of a second electron. Everything is for 528 to 548 eV. The edge is where the cross-section first reaches 0.25 Mb, the mean energy is weighted by it, and a peak is a maximum that stands out by 3% of the highest. An initial-state shift is the depth of r²SCAN's 1s level with no hole, less the mean in the perfect cell. For that, the levels of the half of the atoms that lie furthest from the defect are aligned with the perfect cell's. The O is the hydroxyl's, or at a vacancy the one within 4 Å whose level the vacancy changes most, up or down. It's compared with the O at the same site of the perfect film. A film's spectrum would be the mean over all its O. In, Ga and Zn count as bonded to O within 2.65, 2.35 and 2.5 Å, and to H within 2.45, 2.2 and 2.25, and H to O within 1.3.", "film's_making": "The film is modelled by 7 cubic, periodic and stoichiometric cells of 156 atoms, with no surface and no hydrogen of their own. A learned potential cooled each from a melt, at 10 K/ps from 1,900 to 700 K, at no pressure. 1 more of this film's cells was dropped for beginning to crystallise. r²SCAN relaxed the cells to zero pressure, though a cube keeps a shear stress of about 1 GPa, and aged them: it put a vacancy (neutral, and +2) or a proton at each O, or a hydride beside each metal atom, relaxed, undid that and relaxed again, and kept any form that was over 0.04 eV lower with no O–O or metal–metal bond. A wider search can still find lower ones. A sputtered or ALD film isn't made so, and its structure may differ.", "known_errors": "At three sites in r²SCAN with a whole hole, a 3×3×3 mesh in place of the four k-points changed the cross-section by 1% on average, and moved the edge and peaks by at most 0.1 eV, though a faint peak can come or go. No larger cell was tried, and no second code has repeated a spectrum.", "lab_check": "Six measured peaks of crystalline β-Ga₂O₃, In₂O₃ and Mg(OH)₂ were compared with our nearest ones. On the scale that we had fixed beforehand, from the highest peaks of ZnO and MgO, r²SCAN's with a whole hole were 1.0 eV off on average, or 30% of the peaks' spacing, which misses our bar of 15%. That matched different peaks of MgO, so after seeing the spectra we set the scale here on ZnO alone. On it the miss is 0.5 eV (15%) with a whole hole in either functional, which is no fresh test. Half a hole does as well on the oxides, but gives no separate first peak in the hydroxide. The heights weren't checked, and we found no measured spectrum of a film like these or of a defect.", "series": "O K edges: oxygen vacancies in amorphous In–Zn oxide (In:Zn = 1:2)", "cell": {"name": "cell 1, site 143", "atoms_with_no_defect": "In24 Zn48 O84", "side_Å": 12.46, "film's_density_g/cm³": 6.17}, "charge": "0", "metals_about_the_vacant_site_in_the_perfect_film": "In2Zn2", "atoms_within_4_Å_of_the_defect_or_described_below,_by_their_numbers_in_this_cell,_xyz_in_Å": "the vacant site: 0.00 0.00 0.00; In 5: -0.93 -1.70 0.33; Zn 29: -0.88 -0.06 -1.77; Zn 25: 0.04 1.81 1.06; In 21: 2.21 -0.59 0.64; O 141: 1.95 1.46 0.69; O 133: -1.31 -1.04 2.32; O 102: 1.46 -2.49 0.24; O 144: -0.82 -2.01 -1.93; O 154: 0.10 1.37 -2.59; O 136: -1.95 1.74 1.42; O 121: 2.71 -0.78 -1.66; O 110: -3.11 -1.24 0.42; Zn 31: 0.06 -0.16 3.44; Zn 56: -2.93 0.04 1.88; O 111: 1.76 -1.00 2.86; O 132: -0.05 3.52 0.19; Zn 70: 1.68 0.08 -3.10; O 143: 0.14 1.78 3.14; O 103: -2.75 -0.26 -2.51; Zn 51: -2.95 2.49 -0.04; In 16: 0.00 3.39 -1.85; O 107: -0.95 -3.82 0.39", "about_this_form": ["In r²SCAN this form's highest filled level lies over the conduction edge or within 0.3 eV of it, so in a larger cell the band may take its electrons."], "O": "atom 141", "is": "the most changed O within 4 Å", "neighbours_(and_how_many_O_each_metal_has)": "Zn at 1.98 Å (4 O), In at 2.06 Å (5 O), In at 2.10 Å (5 O)", "from_the_defect_Å": 2.53, "in_the_perfect_film": "In at 2.04 Å (5 O), Zn at 2.07 Å (5 O), In at 2.09 Å (6 O)", "moved_from_there_Å": 0.24, "initial-state_shift_in_r²SCAN_eV": 0.01, "of_which_the_change_from_the_perfect_film_eV": 0.63, "absorption_in_the_perfect_film": {"cross-section_in_Mb_at_every_0.5_eV_from_528_eV": {"r²SCAN, whole hole": "0.00 0.00 0.00 0.01 0.04 0.11 0.24 0.43 0.60 0.74 0.78 0.72 0.66 0.69 0.72 0.70 0.69 0.70 0.68 0.66 0.61 0.56 0.52 0.52 0.55 0.56 0.54 0.54 0.54 0.46 0.37 0.31 0.28 0.27 0.28 0.28 0.30 0.34 0.38 0.41 0.43", "r²SCAN, half a hole": "0.00 0.00 0.01 0.03 0.08 0.17 0.29 0.41 0.57 0.77 0.86 0.79 0.76 0.79 0.80 0.80 0.82 0.79 0.80 0.83 0.77 0.68 0.64 0.64 0.65 0.67 0.71 0.75 0.70 0.55 0.43 0.35 0.33 0.32 0.31 0.32 0.35 0.38 0.42 0.46 0.46", "LAK, whole hole": "0.00 0.00 0.00 0.01 0.05 0.12 0.27 0.45 0.60 0.71 0.76 0.72 0.67 0.70 0.72 0.69 0.68 0.66 0.64 0.63 0.57 0.53 0.49 0.49 0.52 0.54 0.52 0.51 0.52 0.46 0.37 0.31 0.27 0.26 0.27 0.28 0.31 0.35 0.39 0.42 0.42"}, "peaks_in_eV_(and_Mb)": {"r²SCAN, whole hole": "532.9 (0.78), 535.0 (0.72), 540.5 (0.56)", "r²SCAN, half a hole": "532.9 (0.86), 536.0 (0.82), 537.4 (0.83), 541.5 (0.75)", "LAK, whole hole": "533.0 (0.76), 534.9 (0.72), 540.5 (0.54)"}, "edge_eV": {"r²SCAN, whole hole": 531.03, "r²SCAN, half a hole": 530.84, "LAK, whole hole": 530.95}, "mean_energy_eV": {"r²SCAN, whole hole": 538.27, "r²SCAN, half a hole": 538.36, "LAK, whole hole": 538.24}}, "absorption_with_the_defect": {"cross-section_in_Mb_at_every_0.5_eV_from_528_eV": {"r²SCAN, whole hole": "0.00 0.00 0.00 0.00 0.04 0.14 0.26 0.43 0.68 0.89 0.90 0.82 0.76 0.65 0.62 0.61 0.60 0.64 0.68 0.67 0.57 0.48 0.43 0.42 0.44 0.46 0.47 0.48 0.51 0.52 0.47 0.39 0.33 0.29 0.27 0.29 0.31 0.33 0.37 0.38 0.41", "r²SCAN, half a hole": "0.00 0.00 0.01 0.05 0.12 0.21 0.32 0.49 0.69 0.93 1.03 0.99 0.88 0.80 0.74 0.69 0.72 0.79 0.83 0.80 0.69 0.58 0.53 0.53 0.53 0.54 0.56 0.60 0.65 0.63 0.53 0.44 0.36 0.33 0.33 0.34 0.35 0.38 0.39 0.42 0.45", "LAK, whole hole": "0.00 0.00 0.00 0.01 0.06 0.17 0.29 0.44 0.69 0.87 0.86 0.81 0.75 0.64 0.61 0.60 0.59 0.62 0.65 0.62 0.53 0.45 0.41 0.40 0.42 0.45 0.46 0.46 0.48 0.50 0.45 0.37 0.32 0.28 0.27 0.29 0.32 0.34 0.37 0.39 0.42"}, "peaks_in_eV_(and_Mb)": {"r²SCAN, whole hole": "532.7 (0.92), 537.2 (0.69), 542.4 (0.53)", "r²SCAN, half a hole": "533.0 (1.03), 537.0 (0.83), 542.1 (0.66)", "LAK, whole hole": "532.7 (0.89), 537.1 (0.65), 542.4 (0.50)"}, "edge_eV": {"r²SCAN, whole hole": 530.95, "r²SCAN, half a hole": 530.71, "LAK, whole hole": 530.84}, "mean_energy_eV": {"r²SCAN, whole hole": 538.15, "r²SCAN, half a hole": 538.09, "LAK, whole hole": 538.12}}, "change_from_the_perfect_film_eV": {"edge": {"r²SCAN, whole hole": -0.08, "r²SCAN, half a hole": -0.13, "LAK, whole hole": -0.11}, "mean energy": {"r²SCAN, whole hole": -0.12, "r²SCAN, half a hole": -0.27, "LAK, whole hole": -0.12}}, "run_times": ["r²SCAN ground state, with core levels and field gradients, in VASP, 2 runs (155 to 156 atoms): 585 to 678 s each on 16 vCPUs (AMD EPYC).", "r²SCAN single point with a core hole, and its absorption at that density, in VASP, 2 runs (155 to 156 atoms): 1,247 to 2,239 s each on 16 vCPUs (AMD EPYC, Intel Xeon).", "r²SCAN single point with half a core hole, and its absorption at that density, in VASP, 2 runs (155 to 156 atoms): 1,265 to 2,308 s each on 16 vCPUs (AMD EPYC, Intel Xeon).", "LAK single point with a core hole, and its absorption at that density, in VASP, 2 runs (155 to 156 atoms): 1,628 to 1,750 s each on 16 vCPUs (Intel Xeon).", "LAK ground state, with core levels and field gradients, in VASP, 2 runs (155 to 156 atoms): 594 to 831 s each on 16 vCPUs (AMD EPYC, Intel Xeon)."]}